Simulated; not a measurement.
{"material": "amorphous Y₀.₉Zn₀.₁O₁.₄₅ on GaN", "family": "amorphous insulators on GaN and silicon carbide", "design": {"channel": "GaN", "host": "Y", "guest": "Zn", "share": 0.1, "nitrogen": 0}, "what": "band alignment of amorphous Y₀.₉Zn₀.₁O₁.₄₅ on GaN(0001)", "method": "The line-up is the mean of 10 stacks in r²SCAN, and the insulator's edges are the median of 6 vibrating cells in dielectric-dependent PBE0. All were quenched with the learned potential PET-MAD. The channel's edges are HSE06's, with spin–orbit coupling. The code is our DFT code, but for the channel's lattice and spin–orbit shift and the permittivity, which are VASP's. The interfaces are abrupt, with no interlayer. A stack has a gap if r²SCAN gives it over 0.3 eV at its one k-point. The others are averaged in, and the barriers are unsound if they are the majority. The optical permittivity is from r²SCAN in VASP.", "check_against_measurements": {"summary": "Barriers for holes were compared with 18 photoemission values from three groups, mostly of simple oxides on GaN. A change of insulator within one group's values was 0.63 eV off, against 1.03 eV for predicting no change, but among the metal oxides alone it was hardly better than predicting no change. Barriers for electrons failed the same check (1.6 eV off, no better than no change), and oxynitrides, the interface's own dipole and the other properties are unchecked.", "properties": {"barrier for holes": {"bar": "missed, with an error in a change of 0.63 eV, where 0.5 was allowed and predicting no change gives 1.03", "least_change_taken_as_resolved": "0.65 eV"}}, "failed": {"barrier for electrons": "an error in a change of 1.63 eV, against a bar of 0.50 and 1.60 for predicting no change"}}, "known_limit": "Against 12 measured cases on GaN and SiC, ten of this method's conduction edges were within about 0.8 eV, as often high as low. MgO's was about 3 eV too low, and that of an oxide of Al and Ti 1.5 eV too high. So a change in the barrier for electrons between insulators was no better than predicting none.", "caveats": ["By our own rule, a cell is partly crystallised if its cations' strongest Bragg peak is over half a perfect crystal's. Glassy ones have 0.15 to 0.4 of it, and some lie between.", "The hybrid's gaps of these glasses can miss those of real films by about 2 eV either way. Silica's is 9.9 eV against a measured 8.9 (Afanas'ev and Stesmans, 2000), and MgO's barriers on GaN are 2.3 eV for holes and 0.1 for electrons, against a measured 1.2 and 2.8 (Supardan and colleagues, 2019)."], "percent_of_stacks_with_a_gap": 100.0, "channel_gap_ev": 3.154, "values": {"electron_barrier_ev": 1.242, "hole_barrier_ev": 1.021, "insulator_gap_ev": 5.418, "density_g_cm3": 4.93, "optical_permittivity": 3.766}, "standard_errors_of_sampling": {"electron_barrier_ev": 0.137, "hole_barrier_ev": 0.118, "insulator_gap_ev": 0.089, "density_g_cm3": 0.044, "optical_permittivity": 0.028}, "partly_crystallised_but_counted_with_the_rest": {"stacks": "1 of 10", "cells_of_the_glass": "1 of 6"}, "definitions": "The barrier for holes is the channel's valence edge less the insulator's, and that for electrons is the insulator's conduction edge less the channel's. By our own rule, the glass's valence edge passes over one filled level for every 20 anions, which in oxides usually puts it 0.2 to 0.7 eV under the highest, and with nitrogen can put it further. Its conduction edge passes over up to as many empty levels that are spread over fewer than ten atoms.", "run_times": ["r²SCAN and HSE06 on the channel's crystal in our DFT code (4 atoms): 11 s on 16 vCPUs (Intel Xeon).", "melt, quench and vibrations of the glass with PET-MAD, 6 runs (98 atoms): 1,544 to 2,130 s each on 4 vCPUs (AMD EPYC).", "r²SCAN relaxation of the glass in our DFT code, 6 runs (98 atoms): 142 to 667 s each on 16 vCPUs (Intel Xeon).", "levels of the glass in our DFT code, once with HSE06 and twice with dielectric-dependent PBE0, 6 runs (98 atoms): 354 to 741 s each on 16 vCPUs (Intel Xeon).", "melt and quench of the insulator on the channel with PET-MAD, 10 runs (280 atoms): 936 to 2,673 s each on 16 vCPUs (AMD EPYC, Intel Xeon).", "r²SCAN relaxation of the stack in our DFT code, 10 runs (370 atoms): 285 to 1,100 s each on 16 vCPUs (Intel Xeon)."]}